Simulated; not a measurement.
{"formula": "Sn3O4", "space_group": "P2_1/c", "property": "Mössbauer parameters", "of": {"nucleus": "119Sn"}, "method": {"name": "r²SCAN+rVV10", "program": "dft", "known_error": "In our tests its isomer shifts missed 27 measured ones by 0.12 mm/s on average, and its splittings were typically a quarter off, and too large for tin(II)."}, "notes": ["The parameters are for atoms at rest. The splitting has the sign of eQVzz, for the excited nucleus's tabulated quadrupole moment Q of −132 mb (Stone, IAEA, INDC(NDS)-0833, 2021). A site's number counts its element's sites in the structure's order.", "The isomer shift is against CaSnO₃ or SnO₂, from the density at the nucleus by a straight line that is fitted to measured shifts. How well it ranks similar crystals hasn't been tested.", "Spin–orbit coupling is left out, which can move the gradients at and beside Sn. In our tests it moved some heavy elements' by next to nothing, and Bi's in Bi₂Se₃ by over half.", "The remaining notes are on the crystal's structure and ground state.", "The gap in r²SCAN+rVV10 is typically 20 to 30% too narrow, by our tests."], "values": {"sites": {"Sn1": {"isomer_shift_mm_per_s": 0.13, "quadrupole_splitting_mm_per_s": -0.57, "Vzz_1e21_V_per_m2": 6.58, "asymmetry": 0.55, "Vzz_axis": "at 57° to its shortest bond (to O)"}, "Sn2": {"isomer_shift_mm_per_s": 2.57, "quadrupole_splitting_mm_per_s": 2.29, "Vzz_1e21_V_per_m2": -27.1, "asymmetry": 0.36, "Vzz_axis": "at 55° to its shortest bond (to O)"}}, "mean_isomer_shift_mm_per_s": 1.76}, "structure": {"cell": {"a": 8.142, "b": 4.843, "c": 5.751, "beta": 94.85}, "sites": [["Sn", "2a", 0, 0, 0], ["Sn", "4e", 0.3263, 0.0018, 0.7091], ["O", "4e", 0.0966, 0.1976, 0.7246], ["O", "4e", 0.2313, 0.6803, 0.5027]], "relaxed_in": "r²SCAN+rVV10", "starting_structure": "a calculated one from the Materials Cloud three-dimensional crystals database, as copied in the data set Massive Atomic Diversity"}, "ground_state": {"method": "r²SCAN+rVV10", "program": "dft", "energy_above_hull_meV_per_atom": 25, "magnetic_order": "none"}, "notes_on_the_results": {"notes": ["By Löwdin's projections, Sn1's valence shell holds 0.84 s and 1.46 p electrons, of which the p orbital along the axis of Vzz holds 0.47 electrons, and the two across it 0.50 each on average; Sn2's valence shell holds 1.56 s and 1.57 p electrons, of which the p orbital along the axis of Vzz holds 0.73 electrons, and the two across it 0.42 each on average. These counts move charge from anions to cations, so they compare only between sites with like neighbours, and to about 0.03 electron. They can explain a change of tens of percent in a gradient, but no smaller one. In a few test crystals an s electron was worth about +3.6 mm/s of shift, and a p electron −0.4."]}, "run_times": {"this_property": ["r²SCAN+rVV10 single point with electric field gradients (14 atoms, 160 k-points): 8 s on 16 vCPUs (Intel Xeon).", "r²SCAN+rVV10 single point (14 atoms, 160 k-points): 9 s on 16 vCPUs (Intel Xeon).", "Together these used 4.5 vCPU-minutes."]}}